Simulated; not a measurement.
{"formula": "La2Hf2O5Se2", "space_group": "I4/mmm", "property": "refractive index and optical absorption", "method": {"name": "r²SCAN by independent particles, moved to HSE06's gap, without excitons, local fields, phonons or spin–orbit coupling", "program": "dft", "known_error": "In our tests on 54 crystals with direct gaps over 1.2 eV, it missed the refractive index measured below the gap by 3% on average, while Abbe numbers were about a quarter too high, and absorption near the edge was often only half the measured."}, "notes": ["r²SCAN misplaces the f levels of La, so the transitions from or to them are unreliable.", "The onsets share the error of HSE06's gap. In our tests on 150 semiconductors to which it gave 1 to 4 eV, HSE06 missed the measured gap by 0.3 eV on average, and was up to about 1 eV too narrow in ionic ones.", "Coordinates of k are in the reciprocal axes of the conventional cell.", "The remaining notes are on the crystal's structure and ground state.", "The gap in r²SCAN is typically 20 to 30% too narrow, by our tests.", "With spin–orbit coupling a gap in r²SCAN is usually too narrow, so it needn't be nearer the real one than the gap without."], "caution": "Some of these results are doubtful; see the notes after them.", "values": {"refractive_index_at_long_wavelengths": 2.27, "electronic_permittivity": 5.16, "refractive_index_at_589_nm": 2.37, "refractive_index_at_589_nm_by_polarisation": {"across c": 2.38, "along c": 2.34}, "birefringence_at_long_wavelengths": 0.029, "birefringence_at_589_nm": 0.044, "abbe_number": 18, "onset_of_direct_absorption_at_1_per_μm_eV": 3.23, "onset_above_band_gap_eV": 0.46, "onset_of_direct_absorption_at_10_per_μm_eV": 4.29, "direct_absorption_at_589_nm_per_μm": 0, "efficiency_of_an_ideal_solar_cell_0.5_μm_thick_by_direct_absorption_percent": 2.2}, "structure": {"cell": {"a": 4.061, "c": 24.788}, "sites": [["La", "4e", 0, 0, 0.3361], ["Hf", "4e", 0, 0, 0.0779], ["O", "2a", 0, 0, 0], ["O", "8g", 0, 0.5, 0.0983], ["Se", "4e", 0, 0, 0.2037]], "relaxed_in": "r²SCAN", "starting_structure": "a calculated one from the Open Quantum Materials Database"}, "ground_state": {"method": "r²SCAN", "program": "dft", "energy_above_hull_meV_per_atom": 15, "magnetic_order": "none"}, "notes_on_the_results": {"notes": ["Every transition is moved up by 0.50 eV, which makes the least direct gap 2.77 eV, as in HSE06. That is also its band gap.", "The transition across r²SCAN's least direct gap, at the zone-boundary point k = (0, 0, 1), is forbidden or nearly so: its Kane energy 2|p|²/m is under 0.01 eV. The first transition at that point whose mean Kane energy is 1 eV or more lies 0.49 eV higher.", "Direct absorption that is under 1 per μm, but can still matter in a thick piece, begins at the least direct gap of 2.77 eV.", "Some polarisation reaches 1 per μm at 3.22 eV, and at 4.15 eV all of them do, a spread of 0.93 eV. By axis, it is first reached at 3.22 eV across c and 4.15 eV along c.", "Up to 10 eV, the mean ε₂, smoothed, has peaks of 5.5 at 5.3 eV, 8.1 at 6.7 eV, 8.3 at 7.3 eV and 6.3 at 8.6 eV.", "Sunlight (AM1.5G) offers 3.3 mA/cm² above the band gap of 2.77 eV, of which a film 500 nm thick on a mirror, with no reflection at its front, absorbs 1.0. With only the radiative loss of a perfect absorber with that gap, a film's efficiency would be 2.2%.", "Spin–orbit coupling, which is left out, narrows the least direct gap by 0.17 eV, and may move the onsets by as much. The Abbe number would be lower, with the edge so near to blue light."]}, "run_times": {"this_property": ["HSE06 single point with band energies (11 atoms, 49 k-points, bands at 1 k-point): 29 s on 16 vCPUs (AMD EPYC).", "r²SCAN single point with independent-particle optics, 2 runs (11 atoms, 100 k-points): 15 s (1 k-point for the optics, 52 empty bands) and 4.4 min (75 empty bands) on 4 vCPUs (AMD EPYC).", "Together these used 26 vCPU-minutes."]}}